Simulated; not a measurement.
{"formula": "C6H2PO2F5", "space_group": "P2_1", "property": "point defect", "of": {"defect": "H vacancy", "site": ["H", "2a", 0.472, 0.0007, 0.8872]}, "method": {"name": "HSE06 supercell at one k-point, with the atoms held where r²SCAN+rVV10 left them after a search in PBEsol, and corrected for its size", "program": "VASP 6.6.1, with our DFT code for the band gap and the permittivities, and pydefect 0.10.1 for the correction"}, "notes": ["The remaining notes are on the crystal's structure and ground state.", "In a crystal of molecules, the gap in r²SCAN+rVV10 was typically 35 to 45% narrower than by G₀W₀ in our tests."], "caution": "Some of these results are doubtful; see the notes after them.", "structure": {"cell": {"a": 5.934, "b": 5.814, "c": 10.704, "beta": 93.9}, "sites": [["C", "2a", 0.0971, 0, 0.3838], ["C", "2a", 0.1105, 0.1921, 0.7899], ["C", "2a", 0.1014, 0.6468, 0.2688], ["C", "2a", 0.116, 0.5479, 0.671], ["C", "2a", 0.216, 0.3946, 0.7565], ["C", "2a", 0.2062, 0.7979, 0.3543], ["H", "2a", 0.1, 0.2289, 0.0557], ["H", "2a", 0.472, 0.0007, 0.8872], ["P", "2a", 0.2457, 0.0184, 0.9137], ["O", "2a", 0.1363, 0.7888, 0.9229], ["O", "2a", 0.2561, 0.1721, 0.0327], ["F", "2a", 0.1966, 0.1471, 0.4644], ["F", "2a", 0.2199, 0.7426, 0.643], ["F", "2a", 0.214, 0.455, 0.244], ["F", "2a", 0.42, 0.4458, 0.8088], ["F", "2a", 0.4102, 0.7513, 0.4072]], "relaxed_in": "r²SCAN+rVV10", "starting_structure": "a calculated one from the Materials Cloud three-dimensional crystals database, as copied in the data set Massive Atomic Diversity"}, "values": {"host_band_gap_eV": 5.04, "stable_charges": [1, 0, -1], "transition_levels": [{"charges": "+1/0", "above_valence_band_eV": 1.77, "below_conduction_band_eV": 3.27}, {"charges": "0/-1", "above_valence_band_eV": 2.7, "below_conduction_band_eV": 2.34}]}, "ground_state": {"method": "r²SCAN+rVV10", "program": "our DFT code", "energy_above_hull_meV_per_atom": 462, "magnetic_order": "none"}, "notes_on_the_results": {"notes": ["Charges from +3 to −1 were calculated, in a supercell of 128 atoms whose images lie 11.9 Å apart. There, at one mean-value k-point, away from Γ, VASP relaxed nine defect structures with PBEsol, and then, with r²SCAN+rVV10, the best at each charge that the defect held. A relaxation stops, often at its first step in the second functional, once it is predicted to gain under 4 meV more in the first or 8 meV in the second, and that gain is counted. One that runs out of steps may have up to 50 meV left. The size correction (after Kumagai and Oba) uses a static permittivity of 2.8 to 3.5 by axis. Of two sites it is on the one that is lowest at a charge of +1, by 2.99 eV in PBEsol. Its other charges were started only there, and on another site its levels may differ.", "VASP then ran HSE06 on three of the defect's structures and on the perfect cell, with the atoms held. Those are the states that were stable in r²SCAN or might become so, and the hybrid hasn't tested any other charge. The valence-band top is the perfect cell's highest level, moved by r²SCAN's step from its k-point to the true top, and the gap of 5.0 eV is HSE06's by our DFT code.", "As the Fermi level rises through the gap, the defect's charge goes from +1 to 0, then −1. (+1/0) lies 1.77 eV above the valence-band top and 3.27 eV below the conduction-band bottom. (0/−1) lies 2.70 eV above the valence-band top and 2.34 eV below the conduction-band bottom.", "Counting from the valence-band top, the study from r²SCAN+rVV10's energies, in the same gap, has (+1/0) at 1.73 eV; (0/−1) at 2.72 eV.", "At a charge of +1, its nearest P (at first 1.40 Å away) moves about 0.2 Å outwards. At a charge of 0, with one unpaired electron and 68% of the atoms' spin on one P and one O, its nearest P (at first 1.40 Å away) moves about 0.05 Å inwards. At a charge of −1, its nearest P (at first 1.40 Å away) moves about 0.35 Å inwards.", "HSE06 often makes so wide a gap too narrow, by a few tenths of an eV or, in the widest, by over 2 eV, so levels may lie further from one edge or both than is given, and one just inside the true gap may be missed."], "on_the_method": {"known_error": "This sort of defect wasn't checked systematically, but donors' levels deeper than 0.1 eV were 0.3 eV from measured ones on average, and anion vacancies' 0.5 eV."}}, "run_times": {"this_property": ["Our DFT code, r²SCAN single point (32 atoms, 36 k-points): 25 s on 4 vCPUs (AMD EPYC).", "Our DFT code, r²SCAN single point (32 atoms, 120 k-points): 19 s on 16 vCPUs (AMD EPYC).", "Our DFT code, r²SCAN single point with band energies, 3 runs (32 atoms): from 14 s (36 k-points, bands at 28 k-points) to 31 s (36 k-points, bands at 85 k-points) on 16 vCPUs, summing to 60 s.", "Our DFT code, HSE06 single point with band energies (32 atoms, 18 k-points, bands at 3 k-points): 2.2 min on 16 vCPUs (Intel Xeon).", "Our DFT code, r²SCAN DFPT Γ-point phonons, permittivity and Born charges with their ground state (32 atoms, 36 k-points, further k-points of its own for the field's response): 2.4 min on 16 vCPUs (Intel Xeon).", "pydefect, finite-size charge corrections, 10 runs: 2 to 3 s each on 4 vCPUs, summing to 25 s.", "Its runs, timed or not, include those on the perfect crystal, and the semilocal search for the defect's structures."]}}